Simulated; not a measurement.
{"formula": "Ca3CoRhO6", "space_group": "P-1", "property": "shifts of the vibrations at Γ with pressure", "method": {"name": "harmonic modes at Γ, from force constants by displacements in r²SCAN+U, in cells with 1% less and more volume, with the shape and atoms relaxed, in the same magnetic order", "program": "The DFT code, with our own scripts for the modes and their slopes", "known_error": "We haven't tested a magnet's slopes against measurement, but in 14 insulators without moments, half of 62 measured slopes, all under 10 cm⁻¹ per GPa, were met within 0.4."}, "notes": ["A Grüneisen parameter is −d ln ν/d ln V, and a slope is that times the frequency over the bulk modulus, both at zero pressure and 0 K.", "In our tests, two codes' Grüneisen parameters differed by up to 0.15 for lines above 170 cm⁻¹, and mostly by up to 0.4 for those from 90 to 150, and none under 90 was compared. For a line near 90 cm⁻¹ that pressure softens fast, they were −5.9 and −4.4.", "Polar modes are taken at their transverse frequencies.", "The cell's angles change too, so the axes' changes needn't add up to the volume's.", "The remaining notes are on the crystal's structure and ground state.", "r²SCAN+U can choose the wrong magnetic order, or give one to a crystal that really has none.", "With a U, an order of the d orbitals can distort a crystal far more than it really does."], "caution": "The crystal's structure or ground state is in some doubt; see the notes after the results.", "structure": {"cell": {"a": 6.339, "b": 6.419, "c": 6.425, "alpha": 91.47, "beta": 91.88, "gamma": 91.81}, "sites": [["Ca", "2i", 0.1174, 0.385, 0.7482], ["Ca", "2i", 0.2503, 0.8861, 0.6136], ["Ca", "2i", 0.383, 0.7523, 0.1144], ["Co", "2i", 0.2489, 0.2571, 0.2446], ["Rh", "1a", 0, 0, 0], ["Rh", "1h", 0.5, 0.5, 0.5], ["O", "2i", 0.0376, 0.7015, 0.9084], ["O", "2i", 0.0896, 0.9581, 0.2945], ["O", "2i", 0.2039, 0.5509, 0.4152], ["O", "2i", 0.2954, 0.0846, 0.9482], ["O", "2i", 0.4114, 0.2058, 0.5439], ["O", "2i", 0.4631, 0.592, 0.7981]], "relaxed_in": "r²SCAN+U (U = 2.3 eV on Co)", "starting_structure": "a calculated one from the Materials Project"}, "values": {"highest_mode_slope_cm-1_per_GPa": 4.7, "highest_mode_gruneisen_parameter": 0.89, "least_gruneisen_parameter_of_modes_from_50_cm-1": 0.23, "modes": [{"frequency_cm-1": 61, "symmetry": "Ag", "allowed_in": "Raman", "gruneisen_parameter": 3.0, "slope_cm-1_per_GPa": 1.4, "kinetic_energy_and_motion": "Co 75%"}, {"frequency_cm-1": 114, "symmetry": "Au", "allowed_in": "infrared", "gruneisen_parameter": 1.3, "slope_cm-1_per_GPa": 1.2, "kinetic_energy_and_motion": "Co 50%, Rh 33%"}, {"frequency_cm-1": 125, "symmetry": "Ag", "allowed_in": "Raman", "gruneisen_parameter": 1.6, "slope_cm-1_per_GPa": 1.5, "kinetic_energy_and_motion": "Co 73%, O 16%"}, {"frequency_cm-1": 156, "symmetry": "Ag", "allowed_in": "Raman", "gruneisen_parameter": 2.8, "slope_cm-1_per_GPa": 3.4, "kinetic_energy_and_motion": "Ca 46%, Co 33%, O 21%"}, {"frequency_cm-1": 157, "symmetry": "Au", "allowed_in": "infrared", "gruneisen_parameter": 1.9, "slope_cm-1_per_GPa": 2.4, "kinetic_energy_and_motion": "Rh 36%, Co 31%, Ca 22%"}, {"frequency_cm-1": 160, "symmetry": "Au", "allowed_in": "infrared", "gruneisen_parameter": 1.5, "slope_cm-1_per_GPa": 1.9, "kinetic_energy_and_motion": "Rh 48%, O 21%, Ca 18%"}, {"frequency_cm-1": 161, "symmetry": "Au", "allowed_in": "infrared", "gruneisen_parameter": 1.4, "slope_cm-1_per_GPa": 1.8, "kinetic_energy_and_motion": "Ca 34%, Rh 30%, Co 22%"}, {"frequency_cm-1": 165, "symmetry": "Au", "allowed_in": "infrared", "gruneisen_parameter": 2.0, "slope_cm-1_per_GPa": 2.7, "kinetic_energy_and_motion": "Ca 60%, Rh 19%"}, {"frequency_cm-1": 169, "symmetry": "Au", "allowed_in": "infrared", "gruneisen_parameter": 1.0, "slope_cm-1_per_GPa": 1.3, "kinetic_energy_and_motion": "Rh 52%, Ca 23%, O 23%"}, {"frequency_cm-1": 173, "symmetry": "Ag", "allowed_in": "Raman", "gruneisen_parameter": 2.8, "slope_cm-1_per_GPa": 3.9, "kinetic_energy_and_motion": "Ca 95%"}, {"frequency_cm-1": 175, "symmetry": "Ag", "allowed_in": "Raman", "gruneisen_parameter": 3.48, "slope_cm-1_per_GPa": 4.8, "kinetic_energy_and_motion": "O 54%, Ca 35%"}, {"frequency_cm-1": 176, "symmetry": "Au", "allowed_in": "infrared", "gruneisen_parameter": 1.95, "slope_cm-1_per_GPa": 2.7, "kinetic_energy_and_motion": "Ca 87%"}, {"frequency_cm-1": 178, "symmetry": "Au", "allowed_in": "infrared", "gruneisen_parameter": 2.06, "slope_cm-1_per_GPa": 2.9, "kinetic_energy_and_motion": "Ca 58%, Co 27%"}, {"frequency_cm-1": 179, "symmetry": "Ag", "allowed_in": "Raman", "gruneisen_parameter": 2.35, "slope_cm-1_per_GPa": 3.3, "kinetic_energy_and_motion": "Ca 58%, O 38%"}, {"frequency_cm-1": 181, "symmetry": "Ag", "allowed_in": "Raman", "gruneisen_parameter": 2.31, "slope_cm-1_per_GPa": 3.3, "kinetic_energy_and_motion": "Ca 81%"}, {"frequency_cm-1": 181, "symmetry": "Au", "allowed_in": "infrared", "gruneisen_parameter": 2.19, "slope_cm-1_per_GPa": 3.1, "kinetic_energy_and_motion": "Ca 69%, Co 23%"}, {"frequency_cm-1": 190, "symmetry": "Ag", "allowed_in": "Raman", "gruneisen_parameter": 2.38, "slope_cm-1_per_GPa": 3.6, "kinetic_energy_and_motion": "O 55%, Ca 41%"}, {"frequency_cm-1": 200, "symmetry": "Ag", "allowed_in": "Raman", "gruneisen_parameter": 2.61, "slope_cm-1_per_GPa": 4.1, "kinetic_energy_and_motion": "O 40%, Ca 40%, Co 20%"}, {"frequency_cm-1": 204, "symmetry": "Ag", "allowed_in": "Raman", "gruneisen_parameter": 2.75, "slope_cm-1_per_GPa": 4.4, "kinetic_energy_and_motion": "O 63%, Ca 33%"}, {"frequency_cm-1": 210, "symmetry": "Ag", "allowed_in": "Raman", "gruneisen_parameter": 2.53, "slope_cm-1_per_GPa": 4.2, "kinetic_energy_and_motion": "Ca 55%, O 44%"}, {"frequency_cm-1": 221, "symmetry": "Au", "allowed_in": "infrared", "gruneisen_parameter": 2.62, "slope_cm-1_per_GPa": 4.6, "kinetic_energy_and_motion": "Ca 66%, O 15%"}, {"frequency_cm-1": 223, "symmetry": "Au", "allowed_in": "infrared", "gruneisen_parameter": 2.52, "slope_cm-1_per_GPa": 4.4, "kinetic_energy_and_motion": "Ca 66%, O 15%"}, {"frequency_cm-1": 226, "symmetry": "Ag", "allowed_in": "Raman", "gruneisen_parameter": 3.08, "slope_cm-1_per_GPa": 5.5, "kinetic_energy_and_motion": "O 92%"}, {"frequency_cm-1": 233, "symmetry": "Ag", "allowed_in": "Raman", "gruneisen_parameter": 1.57, "slope_cm-1_per_GPa": 2.9, "kinetic_energy_and_motion": "Ca 77%, O 21%"}, {"frequency_cm-1": 247, "symmetry": "Ag", "allowed_in": "Raman", "gruneisen_parameter": 1.89, "slope_cm-1_per_GPa": 3.7, "kinetic_energy_and_motion": "O 48%, Ca 42%"}, {"frequency_cm-1": 247, "symmetry": "Au", "allowed_in": "infrared", "gruneisen_parameter": 0.94, "slope_cm-1_per_GPa": 1.8, "kinetic_energy_and_motion": "Ca 33%, Co 31%, O 25%"}, {"frequency_cm-1": 252, "symmetry": "Au", "allowed_in": "infrared", "gruneisen_parameter": 1.36, "slope_cm-1_per_GPa": 2.7, "kinetic_energy_and_motion": "Ca 48%, O 24%, Rh 16%"}, {"frequency_cm-1": 255, "symmetry": "Au", "allowed_in": "infrared", "gruneisen_parameter": 2.39, "slope_cm-1_per_GPa": 4.8, "kinetic_energy_and_motion": "Ca 72%, O 20%"}, {"frequency_cm-1": 255, "symmetry": "Ag", "allowed_in": "Raman", "gruneisen_parameter": 2.04, "slope_cm-1_per_GPa": 4.1, "kinetic_energy_and_motion": "O 53%, Ca 42%"}, {"frequency_cm-1": 257, "symmetry": "Au", "allowed_in": "infrared", "gruneisen_parameter": 2.05, "slope_cm-1_per_GPa": 4.2, "kinetic_energy_and_motion": "O 77%, Ca 20%"}, {"frequency_cm-1": 263, "symmetry": "Au", "allowed_in": "infrared", "gruneisen_parameter": 2.27, "slope_cm-1_per_GPa": 4.7, "kinetic_energy_and_motion": "Ca 68%, O 17%"}, {"frequency_cm-1": 264, "symmetry": "Ag", "allowed_in": "Raman", "gruneisen_parameter": 1.78, "slope_cm-1_per_GPa": 3.7, "kinetic_energy_and_motion": "Ca 61%, O 30%"}, {"frequency_cm-1": 277, "symmetry": "Ag", "allowed_in": "Raman", "gruneisen_parameter": 1.27, "slope_cm-1_per_GPa": 2.8, "kinetic_energy_and_motion": "Ca 69%, O 23%"}, {"frequency_cm-1": 286, "symmetry": "Ag", "allowed_in": "Raman", "gruneisen_parameter": 1.31, "slope_cm-1_per_GPa": 3.0, "kinetic_energy_and_motion": "Ca 83%"}, {"frequency_cm-1": 302, "symmetry": "Au", "allowed_in": "infrared", "gruneisen_parameter": 1.71, "slope_cm-1_per_GPa": 4.1, "kinetic_energy_and_motion": "O 82%"}, {"frequency_cm-1": 305, "symmetry": "Au", "allowed_in": "infrared", "gruneisen_parameter": 1.41, "slope_cm-1_per_GPa": 3.4, "kinetic_energy_and_motion": "O 90%"}, {"frequency_cm-1": 309, "symmetry": "Ag", "allowed_in": "Raman", "gruneisen_parameter": 1.1, "slope_cm-1_per_GPa": 2.7, "kinetic_energy_and_motion": "O 94%"}, {"frequency_cm-1": 317, "symmetry": "Au", "allowed_in": "infrared", "gruneisen_parameter": 1.02, "slope_cm-1_per_GPa": 2.6, "kinetic_energy_and_motion": "O 92%"}, {"frequency_cm-1": 333, "symmetry": "Ag", "allowed_in": "Raman", "gruneisen_parameter": 0.23, "slope_cm-1_per_GPa": 0.6, "kinetic_energy_and_motion": "O 97%"}, {"frequency_cm-1": 339, "symmetry": "Au", "allowed_in": "infrared", "gruneisen_parameter": 0.7, "slope_cm-1_per_GPa": 1.9, "kinetic_energy_and_motion": "O 76%, Rh 18%"}, {"frequency_cm-1": 342, "symmetry": "Au", "allowed_in": "infrared", "gruneisen_parameter": 0.61, "slope_cm-1_per_GPa": 1.7, "kinetic_energy_and_motion": "O 71%, Rh 21%"}, {"frequency_cm-1": 361, "symmetry": "Au", "allowed_in": "infrared", "gruneisen_parameter": 1.27, "slope_cm-1_per_GPa": 3.6, "kinetic_energy_and_motion": "O 88%; stretches Co–O"}, {"frequency_cm-1": 363, "symmetry": "Ag", "allowed_in": "Raman", "gruneisen_parameter": 1.03, "slope_cm-1_per_GPa": 3.0, "kinetic_energy_and_motion": "O 92%; stretches Co–O"}, {"frequency_cm-1": 365, "symmetry": "Ag", "allowed_in": "Raman", "gruneisen_parameter": 0.96, "slope_cm-1_per_GPa": 2.8, "kinetic_energy_and_motion": "O 88%; stretches Co–O"}, {"frequency_cm-1": 371, "symmetry": "Au", "allowed_in": "infrared", "gruneisen_parameter": 1.5, "slope_cm-1_per_GPa": 4.4, "kinetic_energy_and_motion": "O 95%; stretches Co–O"}, {"frequency_cm-1": 388, "symmetry": "Ag", "allowed_in": "Raman", "gruneisen_parameter": 0.59, "slope_cm-1_per_GPa": 1.8, "kinetic_energy_and_motion": "O 95%"}, {"frequency_cm-1": 391, "symmetry": "Au", "allowed_in": "infrared", "gruneisen_parameter": 0.7, "slope_cm-1_per_GPa": 2.2, "kinetic_energy_and_motion": "O 84%"}, {"frequency_cm-1": 393, "symmetry": "Au", "allowed_in": "infrared", "gruneisen_parameter": 0.93, "slope_cm-1_per_GPa": 2.9, "kinetic_energy_and_motion": "O 90%; stretches Co–O"}, {"frequency_cm-1": 395, "symmetry": "Au", "allowed_in": "infrared", "gruneisen_parameter": 0.86, "slope_cm-1_per_GPa": 2.7, "kinetic_energy_and_motion": "O 80%, Rh 16%"}, {"frequency_cm-1": 443, "symmetry": "Ag", "allowed_in": "Raman", "gruneisen_parameter": 0.83, "slope_cm-1_per_GPa": 2.9, "kinetic_energy_and_motion": "O 99%; stretches Co–O"}, {"frequency_cm-1": 492, "symmetry": "Au", "allowed_in": "infrared", "gruneisen_parameter": 0.72, "slope_cm-1_per_GPa": 2.8, "kinetic_energy_and_motion": "O 87%; stretches Co–O"}, {"frequency_cm-1": 539, "symmetry": "Au", "allowed_in": "infrared", "gruneisen_parameter": 1.23, "slope_cm-1_per_GPa": 5.2, "kinetic_energy_and_motion": "O 78%, Rh 22%; stretches Rh–O"}, {"frequency_cm-1": 546, "symmetry": "Au", "allowed_in": "infrared", "gruneisen_parameter": 1.25, "slope_cm-1_per_GPa": 5.4, "kinetic_energy_and_motion": "O 81%, Rh 19%; stretches Rh–O"}, {"frequency_cm-1": 550, "symmetry": "Au", "allowed_in": "infrared", "gruneisen_parameter": 1.27, "slope_cm-1_per_GPa": 5.5, "kinetic_energy_and_motion": "O 80%, Rh 18%; stretches Rh–O"}, {"frequency_cm-1": 568, "symmetry": "Ag", "allowed_in": "Raman", "gruneisen_parameter": 0.92, "slope_cm-1_per_GPa": 4.2, "kinetic_energy_and_motion": "O 99%; stretches Rh–O"}, {"frequency_cm-1": 581, "symmetry": "Au", "allowed_in": "infrared", "gruneisen_parameter": 1.23, "slope_cm-1_per_GPa": 5.7, "kinetic_energy_and_motion": "O 83%, Rh 16%; stretches Rh–O"}, {"frequency_cm-1": 586, "symmetry": "Ag", "allowed_in": "Raman", "gruneisen_parameter": 0.94, "slope_cm-1_per_GPa": 4.3, "kinetic_energy_and_motion": "O 100%; stretches Rh–O"}, {"frequency_cm-1": 601, "symmetry": "Au", "allowed_in": "infrared", "gruneisen_parameter": 1.11, "slope_cm-1_per_GPa": 5.3, "kinetic_energy_and_motion": "O 83%, Rh 15%; stretches Rh–O"}, {"frequency_cm-1": 604, "symmetry": "Au", "allowed_in": "infrared", "gruneisen_parameter": 1.01, "slope_cm-1_per_GPa": 4.8, "kinetic_energy_and_motion": "O 83%, Rh 15%; stretches Rh–O"}, {"frequency_cm-1": 614, "symmetry": "Ag", "allowed_in": "Raman", "gruneisen_parameter": 0.96, "slope_cm-1_per_GPa": 4.7, "kinetic_energy_and_motion": "O 100%; stretches Rh–O"}, {"frequency_cm-1": 619, "symmetry": "Ag", "allowed_in": "Raman", "gruneisen_parameter": 1.11, "slope_cm-1_per_GPa": 5.4, "kinetic_energy_and_motion": "O 99%; stretches Rh–O"}, {"frequency_cm-1": 632, "symmetry": "Ag", "allowed_in": "Raman", "gruneisen_parameter": 0.96, "slope_cm-1_per_GPa": 4.8, "kinetic_energy_and_motion": "O 99%; stretches Rh–O"}, {"frequency_cm-1": 662, "symmetry": "Ag", "allowed_in": "Raman", "gruneisen_parameter": 0.89, "slope_cm-1_per_GPa": 4.7, "kinetic_energy_and_motion": "O 100%; stretches Rh–O"}], "bulk_modulus_GPa": 126, "percent_change_of_axes_for_1_percent_of_volume": {"a": 0.29, "b": 0.35, "c": 0.36}}, "ground_state": {"method": "r²SCAN+U", "program": "dft", "energy_above_hull_meV_per_atom": 20, "magnetic_order": "antiferromagnetic", "kind_of_order_is_decided_in_this_method": false}, "notes_on_the_results": {"notes": ["A separate calculation of its harmonic spectrum, by frozen waves, found no imaginary mode at its own wavevectors.", "The remaining notes are on the crystal's structure and ground state.", "The crystal's structure is within 0.1 Å of space group C2/c.", "The crystal's relaxation began in space group R-3c with 22 atoms in the primitive cell, and didn't keep that symmetry.", "The magnetic order is undecided, since the lowest states are too close to rank with confidence.", "The crystal has moments on Rh, which has no U, and in our tests on such compounds the gap in r²SCAN+U was typically a third of HSE06's.", "The ground state leaves out spin–orbit coupling, which is strong on Rh, and can change or remove the moments, and with them the order and any gap."]}, "run_times": {"this_property": ["r²SCAN+U relaxation in a fixed cell, 11 runs (44 atoms, 72 k-points, spin-polarised): from 3.4 min (4 steps) to 9.0 min (7 steps) on 16 vCPUs (AMD EPYC), summing to 65 min.", "r²SCAN+U finite-difference Γ-point phonons with their ground state, 3 runs (44 atoms, 72 k-points, spin-polarised): 2.0 to 3.1 h each on 16 vCPUs (AMD EPYC), summing to 7.3 h.", "Together these used 134 vCPU-hours."]}}